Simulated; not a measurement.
{"formula": "AgGaSiS4", "space_group": "I-4", "property": "point defect", "of": {"defect": "Mg on Ga's site"}, "method": {"name": "r²SCAN supercell at one k-point, searched from several starting structures in PBEsol, corrected for its size, and set against HSE06's band edges", "program": "VASP 6.6.1, with our DFT code for the band edges and the permittivity, and pydefect 0.10.1 for the correction", "known_error": "Twenty-four acceptors' levels were 0.26 eV from measured ones on average, and mostly too deep, and localised holes were up to 0.8 eV too deep; formation energies were 0.5 eV off for Schottky and Frenkel pairs, nearly all in halides, and a like calculation of neutral oxygen vacancies was 0.8 eV off."}, "notes": ["Charges from +3 to −1 were calculated, in a supercell of 56 atoms whose images lie 11.5 Å apart. There, at one mean-value k-point, away from Γ, VASP relaxed 14 defect structures with PBEsol, and then, with r²SCAN, the best at each charge that the defect held. A relaxation stops, often at its first step in the second functional, once it is predicted to gain under 4 meV more in the first or 8 meV in the second, and that gain is counted. One that runs out of steps may have up to 50 meV left. The size correction (after Kumagai and Oba) uses a static permittivity of 8.1 to 8.2 by axis.", "The remaining notes are on the crystal's structure and ground state.", "r²SCAN puts Cu's and Ag's filled d levels too high, so such a compound's gap is typically 0.6 to 1.1 eV too narrow, and can close."], "caution": "Some of these results are doubtful; see the notes after them.", "values": {"host_band_gap_eV": 3.56, "stable_charges": [0, -1], "further_charges_may_be_stable": true, "transition_levels": [{"charges": "0/-1", "above_valence_band_eV": 0.6, "below_conduction_band_eV": 2.96, "kind": "hole localised at the defect"}], "formation_energy_with_fermi_level_at_valence_band_top_eV": {"+1": 1.68, "0": 1.28, "-1": 1.88}, "formation_energy_with_fermi_level_in_mid_gap_eV": 0.1, "growth_for_these_energies": {"favours_the_defect": "most", "chemical_potentials_from_elements_at_0_K_eV": {"Mg": -3.51, "Ga": -2.26}, "in_equilibrium_with": ["elemental S", "solid SiS₂ from the Materials Project", "solid AgGaS₂ from the Materials Project", "solid Ag₁₀Si₃S₁₁ from the Materials Project", "solid Mg₂SiS₄ from the Materials Project"]}, "unpaired_electrons": {"0": 1, "-1": 0}}, "structure": {"cell": {"a": 5.735, "c": 9.425}, "sites": [["Ag", "2a", 0, 0, 0], ["Ga", "2b", 0, 0, 0.5], ["Si", "2c", 0, 0.5, 0.25], ["S", "8g", 0.2093, 0.253, 0.3617]], "relaxed_in": "r²SCAN", "starting_structure": "a calculated one from the Alexandria database"}, "ground_state": {"method": "r²SCAN", "program": "our DFT code", "energy_above_hull_meV_per_atom": 0, "magnetic_order": "none"}, "notes_on_the_results": {"notes": ["Aligned by the mean electrostatic potential, HSE06's valence-band top lies 0.53 eV below r²SCAN's, and its conduction-band bottom 0.21 eV above r²SCAN's, whose gap is 2.82 eV with the supercell's settings. Unless it is said below, a deep level stays put while those edges move, so its depth changes by that edge's shift.", "At the level (0/−1) the hole is localised on and around one Ag (one with 4 S neighbours). Its energy is taken from the orbital that it empties, in the distorted cell with that orbital filled, since r²SCAN would spread it out, and moves with the valence-band top from r²SCAN to HSE06. In our tests holes that spread this far over their neighbours came out 0.2 to 0.3 eV too deep in a cell of the usual size. It isn't known whether the defect can turn positive, since no starting structure put a second hole into the first one's distortion.", "At a charge of −1, it has 4 S at 2.40 Å, where Ga had 4 S at 2.29 Å. At a charge of 0 the defect has the localised hole. 38% of its orbital is on one Ag, with 38% in all on three S nearby. The Ag's 4 bonds to S, of 2.50 to 2.57 Å, change by between −0.06 and +0.05 Å.", "At a charge of +1 it or the atoms near it can rearrange, but the best such structure that was found misses being stable by 0.40 eV where it comes nearest: it has 4 S at 2.35 to 2.53 Å, where Ga had 4 S at 2.29 Å, and lies 0.4 Å off the site, and one S atom has moved 1.1 Å off its site, and two S have formed a bond of 2.10 Å.", "The following capture's numbers are only for information, and aren't settled, since the carrier is loosely trapped, and in GaN such a one's emission came out 0.8 eV too low. At a charge of 0 the defect can capture an electron from the conduction-band bottom, which frees 2.96 eV. The atoms then move, by 2.9 amu^½ Å in mass-weighted distance, and give 0.25 eV to phonons, so the emission peaks at 2.71 eV. Of that relaxation, 0.09 eV is the correction for the cell's size, mostly for the ions' polarisation beyond it. The motion and its forces are only those within the cell. By the forces that set off that motion, the phonons' mean energy is 42 meV, and so the Huang–Rhys factor is 5.9. That makes the band 0.24 eV wide at half its height in the cold, and 0.29 eV at 300 K. The two states' parabolas cross 7.4 eV up, which is the classical barrier to capture without light. Any error in HSE06's gap passes into these energies.", "These further numbers aren't settled. A state at a charge of +2 isn't counted, since this method can't put a further, loosely held hole on the same footing as the trapped first one. If it is counted, then by r²SCAN's own states, at +3, +2, +1, 0 and −1, without the trapped one, (+2/−1) lies 0.14 eV above the valence-band top.", "With the Fermi level less than 1.68 eV below the conduction-band bottom its energy is below zero, so it would form until it had pushed the Fermi level back.", "Only the nearest neighbours are listed, so longer bonds may be left out. HSE06 often makes so wide a gap too narrow, by a few tenths of an eV or, in the widest, by over 2 eV, so levels may lie further from one edge or both than is given, and one just inside the true gap may be missed. The edges' error also passes into the formation energies of charged states, and of those with a shallow or localised carrier."]}, "run_times": {"this_property": ["Our DFT code, r²SCAN single point (7 atoms, 4×4×4 k-mesh): 6 s on 4 vCPUs (AMD EPYC).", "Our DFT code, HSE06 single point with band energies (7 atoms, 4×4×4 k-mesh, bands at 3 k-points): 27 s on 16 vCPUs (AMD EPYC).", "Our DFT code, r²SCAN single point with band energies (7 atoms, 5×5×5 k-mesh, bands at 4 k-points): 7 s on 4 vCPUs (AMD EPYC).", "Our DFT code, r²SCAN DFPT Γ-point phonons, permittivity and Born charges with their ground state (7 atoms, 4×4×4 k-mesh, further k-points of its own for the field's response): 15 s on 16 vCPUs (AMD EPYC).", "pydefect, finite-size charge corrections, 19 runs: 2 to 3 s each on 4 vCPUs (Intel Xeon), summing to 39 s.", "Its runs, timed or not, include those on the perfect crystal, and any on an element, but not those behind its hull of competing phases."]}}